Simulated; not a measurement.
{"formula": "TlTmS2", "space_group": "R-3m", "property": "Seebeck coefficient against doping and temperature", "of": {"carriers": "electrons"}, "method": {"name": "Boltzmann equation at a constant relaxation time, on r²SCAN's bands with spin–orbit coupling and without rVV10", "program": "VASP 6.6.1 and BoltzTraP2 26.3.1", "known_error": "In our only tests with gaps over 1 eV in r²SCAN, on three oxides and TiCoSb, whose gaps reach 2.2 eV, it fell short of all 14 measured coefficients, typically by a third."}, "notes": ["The bands are VASP's, with its own PAW files, since our DFT code can't give spin–orbit coupling with the PAW files that we made to hold 4f in the core. So their gap without the coupling can differ from the ground state's.", "BoltzTraP2 interpolated the bands from 205 k-points that symmetry leaves distinct, and misses further points near the edges by about 1 meV.", "Each mass is that of one parabolic band with as many electrons and the same conductivity or Seebeck coefficient.", "The values without an axis are for grains of all orientations side by side.", "While one sign of carrier conducts, the coefficient depends on how the relaxation time changes with energy, and not on its length. The second set of values has scattering in proportion to the density of states, which in doped crystals missed measurements by more, nearly always falling short, and sometimes had the wrong sign.", "The highest power factor is sought among the dopings of 10¹⁷ to 10²¹ per cm³ that give the coefficient the carriers' own sign, and leave the Fermi level within 0.5 eV of the gap.", "Doping only moves the Fermi level in the static crystal's bands, which is crude at 10²¹ per cm³. Phonon drag and polarons are left out, and whether the crystal can be so doped or so heated isn't calculated.", "The remaining notes are on the crystal's structure and ground state.", "Tm is calculated as trivalent, with its 4f electrons held in the core, so their moment and levels are left out. Its PAW file is pslibrary's, regenerated with an added f projector that was set by agreement with VASP.", "Tm's empty 4f level may really lie below the conduction band, and narrow the gap.", "The gap in r²SCAN+rVV10 is typically 20 to 30% too narrow, by our tests.", "With spin–orbit coupling a gap in r²SCAN+rVV10 is usually too narrow, so it needn't be nearer the real one than the gap without.", "The ground state's values with spin–orbit coupling are our DFT code's without it, plus the changes that VASP finds in r²SCAN, since our DFT code can't add it with our PAW files that hold 4f electrons in the core."], "caution": "Some of these results are doubtful; see the notes after them.", "values": {"net_doping_per_cm3": [1e+18, 1e+19, 1e+20, 1e+21], "seebeck_coefficient_microvolt_per_K": {"300 K": [-592, -394, -203, -59], "600 K": [-676, -478, -283, -109], "900 K": [-726, -528, -331, -147]}, "seebeck_coefficient_with_scattering_by_density_of_states_microvolt_per_K": {"300 K": [-551, -354, -169, -37], "600 K": [-634, -436, -242, -69], "900 K": [-673, -479, -282, -97]}, "seebeck_coefficient_by_axis_microvolt_per_K": {"a": {"300 K": [-598, -401, -209, -64], "600 K": [-686, -488, -292, -118], "900 K": [-738, -540, -343, -159]}, "c": {"300 K": [-584, -386, -195, -50], "600 K": [-662, -464, -268, -92], "900 K": [-704, -507, -310, -122]}}, "conductivity_over_relaxation_time_1e18_per_ohm_m_s": {"300 K": [0.029, 0.29, 3.0, 31], "600 K": [0.03, 0.3, 3.0, 30], "900 K": [0.03, 0.3, 3.0, 29]}, "conductivity_over_relaxation_time_by_axis_1e18_per_ohm_m_s": {"a": {"300 K": [0.025, 0.25, 2.6, 30], "600 K": [0.027, 0.27, 2.8, 30], "900 K": [0.028, 0.28, 2.8, 29]}, "c": {"300 K": [0.038, 0.38, 3.8, 34], "600 K": [0.036, 0.36, 3.6, 32], "900 K": [0.033, 0.33, 3.2, 28]}}, "undoped_seebeck_coefficient_microvolt_per_K": {"900 K": 302}, "undoped_seebeck_coefficient_with_scattering_by_density_of_states_microvolt_per_K": {"900 K": 782}, "undoped_seebeck_coefficient_by_axis_microvolt_per_K": {"a": {"900 K": 83}, "c": {"900 K": 494}}, "undoped_conductivity_over_relaxation_time_1e18_per_ohm_m_s": {"900 K": 0.00097}, "undoped_conductivity_over_relaxation_time_by_axis_1e18_per_ohm_m_s": {"a": {"900 K": 0.00067}, "c": {"900 K": 0.0015}}, "undoped_carriers_of_each_sign_per_cm3": {"900 K": 9900000000000000.0}, "fermi_level_above_the_conduction_band_bottom_eV": {"300 K": [-0.11, -0.05, 0.02, 0.17], "600 K": [-0.28, -0.16, -0.03, 0.16], "900 K": [-0.47, -0.29, -0.1, 0.14]}, "conductivity_mass_in_electron_masses": {"300 K": [0.96, 0.96, 0.94, 0.91], "600 K": [0.93, 0.93, 0.93, 0.93], "900 K": [0.95, 0.95, 0.95, 0.98]}, "seebeck_mass_in_electron_masses": {"300 K": [2.1, 2.1, 2.1, 2.0], "600 K": [2.1, 2.1, 2.1, 2.0], "900 K": [2.0, 2.0, 2.0, 2.0]}, "highest_power_factor_over_relaxation_time_1e10_W_per_m_K2_s": {"300 K": 14, "600 K": 37, "900 K": 62}, "doping_at_that_power_factor_per_cm3": {"300 K": 3e+20, "600 K": 6e+20, "900 K": 1e+21}, "seebeck_coefficient_at_that_power_factor_microvolt_per_K": {"300 K": -135, "600 K": -139, "900 K": -150}, "gap_of_these_bands_eV": 1.47}, "structure": {"cell": {"a": 3.925, "c": 22.396}, "sites": [["Tl", "3a", 0, 0, 0], ["Tm", "3b", 0, 0, 0.5], ["S", "6c", 0, 0, 0.2323]], "relaxed_in": "r²SCAN+rVV10", "starting_structure": "a calculated one from the Materials Project"}, "ground_state": {"method": "r²SCAN+rVV10", "program": "our DFT code", "energy_above_hull_meV_per_atom": 0, "magnetic_order_without_4f_moments": "none"}, "notes_on_the_results": {"notes": ["The bands have a gap of 1.47 eV, against a gap of 1.58 eV without spin–orbit coupling. The 4f electrons of Tm are held in the core. That leaves out their moments, which would scatter the carriers, and their levels, which may lie in the gap and trap them.", "Within 0.3 eV of their bottom, the conduction bands have minima at the zone-boundary point k = (0, 0.5, 1) (3 valleys). Here k is in the reciprocal axes of the conventional cell. Valleys with a barrier of under 15 meV between them count as one.", "The undoped values hang on the gap, and the coefficient above all on the assumption that electrons and holes have the same relaxation time. At 900 K they hold only for a perfect crystal, since a real one's defects can outnumber so few carriers. At 900 K the coefficient can be tens of μV/K off, since the sums count no state over 18 kT from the Fermi level. At 300 and 600 K the gap is too wide for the sums to give them.", "The remaining notes are on the crystal's structure and ground state.", "The ground state's band edges weren't searched for again with spin–orbit coupling, so its gap with that may be too wide."]}, "run_times": {"this_property": ["VASP, r²SCAN single point, 2 runs (4 atoms): 32 s (64 k-points, light settings) and 76 s (242 k-points) on 4 vCPUs (AMD EPYC).", "VASP, r²SCAN single point with band energies (4 atoms, 100 k-points, bands at 180 k-points): 1.8 min on 4 vCPUs (AMD EPYC).", "VASP, r²SCAN+SOC single point with band energies, 4 runs (4 atoms, 100 k-points): from 3.6 min (bands at 12 k-points) to 16 min (bands at 125 k-points) on 4 vCPUs (AMD EPYC), summing to 34 min.", "BoltzTraP2, band interpolation and Boltzmann transport (4 atoms, 5 bands, 205 irreducible k-points): 12 s on 4 vCPUs (Intel Xeon).", "BoltzTraP2, band interpolation and search for valleys (4 atoms, 5 bands, 205 irreducible k-points): 9 s on 4 vCPUs (Intel Xeon).", "Together these used 2.6 vCPU-hours."]}}